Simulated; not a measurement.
{"formula": "BaC2O4·2H2O", "space_group": "P2_1/c", "property": "vacancy", "of": {"defect": "Ba vacancy", "charge": 0}, "method": {"name": "r²SCAN+rVV10 supercell, relaxed in a fixed cell", "program": "dft", "known_error": "In 25 pure metals the vacancy's energy was 0.3 eV from the measured one on average and up to 1.1 eV off, and five vacancies other than O's in compounds with a gap were 0.2 to 1.1 eV too low; no alloy or metallic compound was checked, and of magnetic compounds only two oxides, whose O vacancies were 0.3 and 0.9 eV too high."}, "notes": ["Only the neutral defect was calculated, though in a crystal with a gap a charged one may cost less.", "The remaining notes are on the crystal's structure and ground state.", "The gap in r²SCAN+rVV10 is typically 20 to 30% too narrow, by our tests."], "structure": {"cell": {"a": 7.394, "b": 11.011, "c": 6.994, "beta": 105.9}, "sites": [["Ba", "4e", 0.1941, 0.0093, 0.2888], ["H", "4e", 0.2522, 0.2175, 0.9022], ["H", "4e", 0.3632, 0.5227, 0.2747], ["H", "4e", 0.4058, 0.1109, 0.7366], ["H", "4e", 0.4643, 0.242, 0.4653], ["C", "4e", 0.0378, 0.7469, 0.4894], ["C", "4e", 0.2086, 0.6994, 0.4206], ["O", "4e", 0.0125, 0.6412, 0.9954], ["O", "4e", 0.0615, 0.1652, 0.9622], ["O", "4e", 0.2296, 0.5862, 0.4241], ["O", "4e", 0.3107, 0.7237, 0.8687], ["O", "4e", 0.353, 0.2524, 0.8508], ["O", "4e", 0.4199, 0.028, 0.6902]], "relaxed_in": "r²SCAN+rVV10", "starting_structure": "a calculated one from the Materials Project"}, "values": {"formation_energy_with_its_atom_put_in_its_element_eV": null, "element_as": null, "change_of_net_moment_muB": null}, "ground_state": {"method": "r²SCAN+rVV10", "program": "dft", "energy_above_hull_meV_per_atom": 29, "magnetic_order": "none"}, "notes_on_the_results": {"notes": ["Its energy isn't settled. With the atom put back, the supercell doesn't return to the crystal's state, but stays 2.29 eV above it. In a supercell of 104 atoms that repeats every 8.7 Å, the calculation gave 8.67 eV for the vacancy, against bcc Ba (space group Im-3m). Relaxed again without the vacancy, the supercell stays 2.29 eV above the undistorted crystal, so the vacancy is set against the undistorted one, with only 0.05 eV taken off for that. A lone vacancy's energy in this crystal may be very different, so nothing here counts as a value. A learned potential (PET-OMat) gave DFT its first guess. Four further starting structures for DFT had a new bond between two of the vacancy's anions. Those gave no clearly lower form."]}, "run_times": {"this_property": ["The learned potential PET-OMat, relaxations of a supercell with a vacancy (103 atoms, 1 defect position): 5.7 min on 16 vCPUs (AMD EPYC).", "r²SCAN+rVV10 relaxation in a fixed cell, 7 runs (6 k-points): from 55 s (103 atoms, 15 steps) to 3.7 min (103 atoms, 20 steps) on 16 vCPUs, summing to 12 min.", "r²SCAN+rVV10 single point, 17 runs: from 8 s (52 atoms, 12 k-points) to 33 s (103 atoms, 6 k-points, spin-polarised) on 16 vCPUs, summing to 7.2 min.", "Together these used 6.6 vCPU-hours.", "Its runs, timed or not, include those on the perfect crystal, but not any shared ones behind its element's energy."]}}